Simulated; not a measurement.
{"molecule": "HfOI", "what": "The cross section and rate for the ionisation of iodooxohafnium by electrons, with its polarisability, in the gas", "formula": "HfIO", "about": "Each species is calculated as one molecule in vacuum, in its lowest form found. Molecules are chosen to fill series, and some have never been made.", "series": ["The ions of MOI, in the gas", "The ions of Hf(O)X, in the gas", "The ions of HfOIₙ, in the gas"], "method": {"structure": "The lowest form found of the neutral, a doublet, from starts that the learned potential OrbMol-v2 proposed. It was relaxed in ωB97X-D3(BJ), in PySCF.", "cross_section": "The binary-encounter-Bethe (BEB) model of Kim and Rudd (Phys. Rev. A 50, 3954), a formula with no fitted constant, on the binding and kinetic energies of Hartree–Fock orbitals from PySCF 2.15.1. Those are in def2-TZVP. The level with the largest share (97%) of the orbital that ωB97X-D3(BJ)'s ion lacks is moved to ωB97M-V's vertical ionisation energy, as is any that lies above that, and the others keep Hartree–Fock's energies, which are often too deep. The rates depend strongly on those levels, so they're rougher than the peak. It's the total over all the ions that a collision gives, but leaves out excitation followed by autoionisation. Orbitals of like energies are listed together. Atoms beyond Ne have that basis uncontracted, and SBKJC core potentials, after Huo and Kim (Chem. Phys. Lett. 319, 576). Ionisation from those cores is left out.", "on_G₀W₀'s_levels": "The same sum, on ωB97X-D3(BJ)'s orbitals in that basis, with their binding energies from PySCF's G₀W₀ (density-fitted, by analytic continuation), and with no level moved. Each estimates a band of the photoelectron spectrum, without spin–orbit coupling, though beyond about 20 eV a real band often breaks up into satellites. Levels that DFT puts deeper than 40 eV only keep DFT's energies, and are marked so. A level's make-up is Löwdin's, in the free atoms' orbitals. Each spin has levels of its own, which only roughly stand for the ion's multiplets.", "dipole_and_polarisability": "ωB97M-V without its VV10 term, in PySCF, with all electrons in x2c-TZVPPall and diffuse functions. The polarisability is the electronic part alone, from the dipole in small static fields."}, "checks_against_measurements": ["On 1 measured peak cross section of a transition metal's compound, BEB on Hartree–Fock's levels is off by 0.30 Å² (2.0%), but that is too few to judge. BEB on G₀W₀'s levels is off by 9.7%.", "The rates, and the cross sections away from the peak, aren't checked.", "On 23 measured first photoelectron bands of transition metals' compounds (mostly closed shells), G₀W₀ is off by a mean of 0.25 eV (2.6%) and at most 0.7 eV, which passes the limit of 5% that was set beforehand. Their deeper levels aren't checked.", "On 16 measured polarisabilities (of hydrides, halides, three metallocenes and OsO4), ωB97M-V is off by a mean of 0.31 Å³ (3.6%), which passes the limit of 6% that was set beforehand, as do its trends. It had no case like this one, so this counts as unchecked."], "vertical_ionisation_energy_eV": {"ωB97M-V": 7.53, "PBE0-D3(BJ)": 7.56, "r²SCAN-D4": 7.56, "B2GP-PLYP-D3(BJ)": 7.45, "CCSD(T)": 7.43}, "Hartree–Fock_orbitals_[binding_eV,kinetic_eV,electrons]": [[8.0, 15.1, 1, "moved to the ionisation energy"], [10.4, 15.7, 2], [10.6, 12.7, 2], [11.8, 18.6, 2], [12.5, 49.7, 1], [12.9, 50.4, 2], [13.1, 51.0, 1], [13.4, 59.4, 2], [24.2, 10.9, 2], [31.7, 80.8, 2], [46.1, 43.7, 4], [47.2, 43.2, 2], [82.8, 33.0, 2], [558.4, 794.6, 2]], "BEB_cross_section_Å²": {"8 eV": 0.0929, "10 eV": 0.495, "12 eV": 1.37, "15 eV": 3.4, "20 eV": 6.16, "30 eV": 9.12, "50 eV": 10.9, "70 eV": 11.0, "100 eV": 10.3, "200 eV": 7.87, "500 eV": 4.53, "1000 eV": 2.72}, "its_peak": {"eV": 61, "Å²": 11.0}, "BEB_rate_coefficient_for_Maxwellian_electrons_m³_per_s": {"kT = 2 eV": {"value": 7.8e-16, "with_the_methods'_highest_and_lowest_ionisation_energies": [7.7e-16, 8.2e-16]}, "kT = 3 eV": {"value": 4.7e-15, "with_the_methods'_highest_and_lowest_ionisation_energies": [4.7e-15, 4.8e-15]}, "kT = 5 eV": {"value": 2.4e-14, "with_the_methods'_highest_and_lowest_ionisation_energies": [2.4e-14, 2.4e-14]}, "kT = 10 eV": {"value": 9.9e-14, "with_the_methods'_highest_and_lowest_ionisation_energies": [9.9e-14, 1e-13]}}, "on_G₀W₀'s_levels": {"G₀W₀_levels_[binding_eV,kinetic_eV,electrons,make-up]": [[7.7, 17.4, 1, "58% Hf 6s, 26% Hf 5d"], [9.9, 19.7, 2, "86% I 5p"], [10.2, 13.2, 2, "90% I 5p"], [11.1, 23.2, 2, "66% I 5p"], [11.5, 52.7, 2, "76% O 2p, 22% Hf 5d"], [11.5, 60.3, 2, "76% O 2p"], [11.8, 42.4, 2, "52% O 2p, 22% I 5p"], [20.8, 11.2, 2, "91% I 5s"], [26.5, 82.6, 2, "80% O 2s"], [42.0, 43.3, 6, "97% Hf 5p", "DFT's"], [74.1, 33.5, 2, "98% Hf 5s", "DFT's"], [522.1, 793.9, 2, "100% O 1s", "DFT's"]], "BEB_cross_section_Å²": {"8 eV": 0.0477, "10 eV": 0.411, "12 eV": 1.6, "15 eV": 3.97, "20 eV": 6.87, "30 eV": 10.1, "50 eV": 12.0, "70 eV": 12.1, "100 eV": 11.4, "200 eV": 8.68, "500 eV": 4.97, "1000 eV": 2.99}, "its_peak": {"eV": 60, "Å²": 12.2}, "BEB_rate_coefficient_for_Maxwellian_electrons_m³_per_s": {"kT = 2 eV": 8.3e-16, "kT = 3 eV": 5.2e-15, "kT = 5 eV": 2.7e-14, "kT = 10 eV": 1.1e-13}, "agreement": "Its first level, at 7.72 eV, is 2% above ωB97M-V's vertical ionisation energy without its spin–orbit shift. Its peak is 10% above that on Hartree–Fock's levels, and its rate at kT = 3 eV is 11% above theirs."}, "in_ωB97M-V": {"dipole_moment_D": 4.16, "mean_polarisability_Å³": 15.6}, "atoms_in_ωB97X-D3(BJ)_Å": "Hf 0.000 0.000 0.000; O -1.607 -0.536 0.368; I 1.335 -1.663 -1.623", "run_times": ["ωB97X-D3(BJ) relaxations of a neutral species, with its vibrations, and its single points in four functionals and with spin–orbit coupling, and its ions at that structure, its Hartree–Fock orbitals and its dipole in small fields, in PySCF (3 atoms): 516 s on 4 vCPUs (AMD EPYC).", "ωB97X-D3(BJ) single points of a neutral and its cation, with the neutral's Hartree–Fock orbitals and G0W0 levels, in PySCF (3 atoms): 23 s on 4 vCPUs (AMD EPYC)."]}